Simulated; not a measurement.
{"formula": "HgCdF6", "space_group": "R-3", "property": "magnetic ground state among collinear orders", "method": {"name": "r²SCAN", "program": "dft", "known_error": "On insulators without a U in our tests, it told rightly whether a magnet has a net moment or is an antiferromagnet in 124 of 135, missed measured ordered moments by 0.4 μB on average, and gave an order to 9 of 22 that really have none. Its competing phases and elements may have used any of our builds. Put on one zero, their energies agreed within 0.13 meV per atom in nine of ten, but about one magnetic run in fifty ended in another state."}, "notes": ["The moments are spins alone, and a site's is that within a sphere whose radius is about 0.4 of its atom's shortest bond.", "The values with spin–orbit coupling rest on a further run, with no atom moved and the spins started along c. All the others leave it out."], "caution": "Some of these results are doubtful; see the notes after them.", "values": {"magnetic_order": "antiferromagnetic", "kind_of_order_is_decided_in_this_method": true, "net_moment_μB_per_formula_unit": 0.0, "site_moments_μB": {"Hg": [0.56, -0.56], "F": [0.22, -0.22]}, "with_spin_orbit": {"sizes_of_spin_moments_μB": {"Hg": 0.56, "F": 0.21}}, "without_it_on_the_same_k_points": {"sizes_of_spin_moments_μB": {"Hg": 0.56, "F": 0.22}}, "list_of_orders": [{"order": "the ground state's order (spins opposed in none of the Hg–Hg pairs at 5.19 Å and all at 5.91 Å)", "energy_meV_per_magnetic_atom": -16.0}, {"order": "spins opposed in 2/3 of the Hg–Hg pairs at 5.19 Å and 1/3 at 5.91 Å", "energy_meV_per_magnetic_atom": -9.3}, {"order": "spins opposed in 2/3 of the Hg–Hg pairs at 5.19 Å and 2/3 at 5.91 Å", "energy_meV_per_magnetic_atom": -5.0}, {"order": "parallel spins", "energy_meV_per_magnetic_atom": 0}]}, "structure": {"cell": {"a": 5.186, "c": 15.294}, "sites": [["Hg", "3a", 0, 0, 0], ["Cd", "3b", 0, 0, 0.5], ["F", "18f", -0.0062, 0.319, 0.0811]], "relaxed_in": "r²SCAN", "starting_structure": "a calculated one from the Alexandria database"}, "ground_state": {"method": "r²SCAN", "program": "dft", "energy_above_hull_meV_per_atom": 89}, "notes_on_the_results": {"notes": ["By their coarse meshes of k-points, the list's energies can be several meV off.", "Spins are parallel out to 5.19 Å, and opposed in all of the Hg–Hg pairs at 5.91 Å and in all at 7.86 Å. The spins form alternating (001) layers, 5.1 Å apart.", "This is the lowest state found from five collinear starts. The list's distances and energies, per Hg, are from rougher runs with fewer k-points, on the structure relaxed from parallel spins. With the full k-points, and relaxed only where that promised a gain, this state lies 16.0 meV per Hg below parallel spins. Relaxing this order promised next to no gain, so its structure is the one to which the parallel start relaxed. The list leaves out the state without moments, which lies at +368.", "At its size, the gap in r²SCAN is typically 20 to 40% too narrow, by our tests, and can be under half the real one."]}}